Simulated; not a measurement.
{"fragment": "CoH(PF3)2", "formula": "CoP2HF6", "face": "CoSi₂(111)", "about": "Part of a network of reactions for the thermal atomic layer deposition of CoSi2 on itself. The slab was cut from the crystal at rev-vdW-DF2's lattice (a = 5.349 Å), and is 10.7 Å thick, with its lowest 50% of atoms held and Si outermost. In rev-vdW-DF2 it had the lowest surface energy of 18 endings of 9 low-index faces that aren't polar, each in its smallest cell, at chemical potentials midway between those of the film's equilibria with its two neighbouring solids. In rev-vdW-DF2's tests of this slab with Cl, CO and an adatom, a finer k-mesh than the energies' moved an energy of adsorption by up to 0.02 eV (1.6%), a wider cell (where the site was the same) by 0.01 eV (1.2%), and more held layers by 0.09 eV (7.5%), where the percentages are of those energies' mean size.", "method": "Plane-wave PAW DFT. rev-vdW-DF2 made the structures and vibrations, from starts that learned potentials proposed, and r²SCAN+rVV10, optB88-vdW and RPBE are single points on those structures. optB88-vdW is close kin to rev-vdW-DF2, so their agreement shows little, and RPBE has no dispersion, so it binds large fragments too weakly. A star marks what is adsorbed. Each fragment is alone in its cell on a clean face, where a film that grows is crowded and rough. Energies are electronic, with no zero-point energy unless they say so. The slab is Co36Si72, with its lowest 54 atoms held, in a cell of 1.12 nm² by 27.5 Å, with a dipole correction. Its k-mesh is 2×2 shifted for structures and 3×3 shifted for energies, which are extrapolated from a Gaussian smearing of 0.2 eV. Each energy had a search for lower electronic states. rev-vdW-DF2's also tested for a magnet, and the other methods have spin only where it found one. Free molecules and solids were relaxed in rev-vdW-DF2 too, in cells and meshes of their own, and each method has one cutoff for them and the slab. Atoms count as bonded within 1.22 times the sum of their covalent radii plus 0.1 Å, and hollows of different stacking aren't told apart. Wavenumbers are with the slab held still, so by the reduced mass the stretch of a bond to one of its atoms is too low, by up to about half where that atom is much the lighter.", "search": "The learned potential PET-MAD relaxed 112 starts, which were made by docking it at random sites. It then tried 96 changes to the lowest. Another learned potential relaxed 144 more starts. DFT relaxed 5 of the proposed structures.", "known_errors": ["Against 9 binding energies of H, O and small molecules on Ru, Rh and Ir, derived from measurements, the mean absolute error was 0.33 eV (29% of the mean size) in rev-vdW-DF2, 0.49 (43%) in r²SCAN+rVV10, 0.33 (29%) in optB88-vdW and 0.29 (25%) in RPBE. In rev-vdW-DF2, all of them were too strong. RPBE's error is mostly that of NH₃ and two alkanes, which it binds too weakly or not at all. In rev-vdW-DF2, 7 differences between them of over 0.2 eV (0.61 on average) were 25% off, and 100% had the right sign. So rev-vdW-DF2 missed our pass mark (0.2 eV and 25%, with differences under 50% off and 85% right in sign). Trends between faces are barely tested. No measured case had a halogen, a precursor or a large ligand, or was on Mo or a compound.", "In all 26 whole reactions that were checked against tabulated enthalpies (of metal halides, carbonyls and RuO₄), all four methods put the way from the gaseous precursor to the film too far uphill, by a mean 1.6 to 1.9 eV a molecule (47% to 57% of the mean size). Their spread doesn't show this error, and how it's shared among the steps is unknown.", "A random 75 early fragments were searched again, about three times as hard and from another seed. In rev-vdW-DF2 that found a state over 0.1 eV lower (3% of a mean formation energy) in 6 of them, by at most 0.8 eV. The larger ones among them had had about 50 to 65 starts on PET-MAD, where later ones have 112."], "first_starts_that_became_something_else_on_PET-MAD": {"CoH(PF2)(PF3)* + F*": 31, "Co(PF3)2* + H*": 19, "CoH(PF2)(PF)* + 3 F*": 4, "CoH(PF)(PF3)* + 2 F*": 4, "others": 15}, "formation_energy_eV": {"reaction": "Co(solid) + 6 HF(g) + 2 PH3(g) → CoH(PF3)2* + 5.5 H2(g)", "rev-vdW-DF2": -5.33, "r²SCAN+rVV10": -5.95, "optB88-vdW": -5.48, "RPBE": -3.4, "range": "2.55 eV, 51% of their mean size (0.62 eV without RPBE)", "signs": "agree"}, "in_rev-vdW-DF2": {"bonded": "Co to 3 Co and 4 Si; H to 1 Co", "bonds_to_the_slab_Å": {"Co1–Si(s)": [2.42, 2.59, 2.6, 2.67], "Co1–Co(s)": [2.74, 2.77, 2.79], "H10–Co(s)": [1.71]}, "own_bonds_Å": {"Co1–P3": 2.09, "F2–P3": 1.58, "P3–F4": 1.58, "P3–F5": 1.58, "Co1–P7": 2.09, "F6–P7": 1.58, "P7–F8": 1.58, "P7–F9": 1.58, "Co1–H10": 1.7}, "bader_charge_e": -0.27, "bader_charges_e": {"Co1": 0.02, "F2": -0.8, "P3": 2.35, "F4": -0.79, "F5": -0.81, "F6": -0.79, "P7": 2.36, "F8": -0.81, "F9": -0.79}, "work_function_eV": {"clean": 5.15, "with_it": 5.18}, "d_band_centre_of_the_bonded_atoms_when_clean_eV": -1.26, "largest_move_of_a_slab_atom_Å": 0.13, "wavenumbers_cm-1": "28 38 42 50 61 94 103 118 130 183 190 215 243 281 320 342 344 365 373 378 488 500 785 805 821 822 836 846 918 1149", "poses_and_their_eV_above_it_on_the_structures_mesh": [["Co to 3 Co and 4 Si; H to 1 Co", 0.0], ["Co to 1 Co and 3 Si; H to 1 Si", 0.74]], "structure_Å": "Co1 0.00 0.00 1.14; F2 1.77 -1.98 2.87; P3 1.50 -0.46 2.53; F4 1.22 0.02 4.01; F5 3.00 0.03 2.49; F6 -1.32 -1.31 3.64; P7 -1.45 -0.09 2.64; F8 -3.02 -0.19 2.46; F9 -1.46 1.09 3.69; H10 0.25 1.68 1.04; Si(s) -0.01 0.08 -1.52; Co(s) -1.85 -0.99 -0.67; Co(s) 0.00 2.21 -0.56; Co(s) 1.83 -0.97 -0.65; Si(s) -1.96 1.19 -0.07; Si(s) -0.03 -2.16 0.05; Si(s) 1.95 1.20 -0.08"}, "run_times": ["a search for a fragment's poses with the learned potential PET-MAD (118 atoms): 1,140 s on 16 vCPUs (AMD EPYC).", "relaxations with a learned potential, and not DFT (118 atoms): 29 s on one shared H100.", "rev-vdW-DF2 relaxation of a slab, 6 runs (108 to 118 atoms): 32 to 382 s each on 16 vCPUs (AMD EPYC, Intel Xeon).", "rev-vdW-DF2 single point on a slab, with a search for lower electronic states, 3 runs (108 to 118 atoms): 19 to 1,018 s each on 16 vCPUs (AMD EPYC, Intel Xeon).", "r²SCAN+rVV10 single point on a slab, with a search for lower electronic states, 2 runs (108 to 118 atoms): 115 to 331 s each on 16 vCPUs (AMD EPYC, Intel Xeon).", "optB88-vdW single point on a slab, with a search for lower electronic states, 2 runs (108 to 118 atoms): 45 to 121 s each on 16 vCPUs (AMD EPYC, Intel Xeon).", "RPBE single point on a slab, with a search for lower electronic states, 2 runs (108 to 118 atoms): 34 to 39 s each on 16 vCPUs (AMD EPYC).", "rev-vdW-DF2 force constants of an adsorbate by finite differences in the DFT code, 2 runs (118 atoms): 520 to 1,800 s each on 16 vCPUs (AMD EPYC, Intel Xeon)."]}